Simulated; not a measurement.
{"formula": "Ho3In5", "space_group": "Cmcm", "property": "optical response and colour of a metal", "method": {"name": "r²SCAN", "program": "our DFT code", "known_error": "In our tests on 21 metals, its reflectance near 633 nm missed the measured one by 4 percentage points in the median, but by 19 to 28 in copper, TiN and AuAl₂, and in an earlier test by 38 in VN."}, "notes": ["The spectrum is that of independent particles, without local fields or spin–orbit coupling. The free electrons' damping isn't calculated, but taken as 0.1 eV. The transitions between bands are smeared by 0.1 eV, and their lifetimes, which would smooth peaks and dips, are left out.", "A reflectance is a flat surface's at normal incidence, and the colour is that of its mirror reflection in daylight. They and ε are means over polarisations. The film is free-standing and has that mean ε, and the sunlight is AM1.5G. The sphere is far smaller than the wavelength, and a value for a range is a mean over photon energy.", "The 4f electrons of Ho are held in the core, so every transition from or to them is missing.", "The lowest plasmon is taken as the first energy at which ε₁ rises through zero with an ε₂ under 2, or under 5 if that zero is sharp. The strongest peak of energy loss can lie far higher. Over 8 eV ε₁ often grazes zero, so the plasmon can be many eV wide, and another zero could have counted. Its energy hasn't been tested against measurement.", "The remaining notes are on the crystal's structure and ground state.", "Ho is calculated as trivalent, with its 4f electrons held in the core, so their moment and levels are left out. Its PAW file is pslibrary's, regenerated with an added f projector that was set by agreement with VASP."], "structure": {"cell": {"a": 9.796, "b": 7.993, "c": 10.313}, "sites": [["Ho", "4c", 0, 0.122, 0.25], ["Ho", "8e", 0.2964, 0, 0], ["In", "4c", 0, 0.507, 0.25], ["In", "8f", 0, 0.1918, 0.545], ["In", "8g", 0.217, 0.792, 0.25]], "relaxed_in": "r²SCAN", "starting_structure": "a calculated one from the Materials Project"}, "values": {"unscreened_plasma_energy_of_free_electrons_eV": 3.33, "least_unscreened_plasma_energy_over_polarisations_eV": 2.88, "polarisation_of_plasmon_and_onset": "along a", "lowest_plasmon_eV": 12.58, "interband_onset_eV": null, "reflectance_percent": {"450 nm": 52, "550 nm": 53, "633 nm": 58, "650 nm": 57}, "permittivity_at_633_nm": {"ε1": -3.1, "ε2": 21}, "interband_ε2": {"0.5 eV": 76, "0.75 eV": 48, "1 eV": 37, "1.25 eV": 31, "1.5 eV": 22, "2 eV": 20, "3 eV": 14, "5 eV": 8.0}, "plasmonic_quality_−ε1/ε2_at_633_nm": 0.15, "colour_CIELAB": {"L*": 79, "a*": 2, "b*": 2, "C*": 3}, "sunlight_absorbed_by_an_opaque_piece_percent": 40, "daylight_through_a_10_nm_film_percent": 24, "width_of_hyperbolic_range_eV": 0.0, "absorption_of_a_small_sphere_in_water_um2_per_um3": {"400 to 700 nm": 16, "700 to 1350 nm": 5.3}, "mean_interband_ε2_from_800_to_2500_nm": 40}, "ground_state": {"method": "r²SCAN", "program": "our DFT code", "energy_above_hull_meV_per_atom": 0, "magnetic_order_without_4f_moments": "none"}, "notes_on_the_results": {"notes": ["The free electrons' plasma energy is 3.33 eV (3.6 along a, 2.9 along b and 3.5 along c). The plasmon is given for light polarised along a, where the crystal conducts best. With the transitions between bands, the lowest plasmon lies at 12.58 eV, where that polarisation's ε₁ rises through zero and ε₂, with the free electrons' part, is 0.17.", "For light polarised along a, the ε₂ of the transitions between bands is already over 1 at 0.3 eV, the lowest energy that is looked at, so no onset is given. A clear window, in which it stays under 1 just above the plasmon, is looked for only where the plasmon lies under 5 eV.", "At 633 nm, by axis, ε is −2.4 + 19i along a, −7.7 + 22i along b and 0.78 + 22i along c. Depending on the polarisation, it reflects 55% along a, 63% along b and 55% along c, a contrast of 8 points.", "The absorption of a small sphere of it in water has no strong, clear peak between 0.5 and 5 eV, but rises to 66 μm² per μm³ by 5 eV. The sphere's plasmon needs ε₁ near −3.5 and a small ε₂.", "From 1.43 eV to 2.46 eV, ε₁ is negative for one polarisation and positive for another, and that is the widest of several such stretches. But to count as hyperbolic it has to be larger in size than ε₂ in both, and no such range is 0.05 eV wide. Within that stretch it comes nearest at 1.64 eV, where ε is −5.1 + 18i along a, −3.9 + 26i along b and 5.0 + 21i along c."]}, "run_times": {"this_property": ["Our DFT code, r²SCAN single point with independent-particle optics (16 atoms, 144 k-points, 142 empty bands): 56 min on 4 vCPUs (AMD EPYC)."]}}